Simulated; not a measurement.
{"formula": "Na6Mg(SO4)4", "space_group": "P2_1/c", "property": "orbital make-up of the electronic states", "method": {"name": "r²SCAN, with Löwdin's projections of the states", "program": "our DFT code", "known_error": "In our tests on 61 crystals, our DFT code and VASP agreed within 0.05 eV on a centre and 1 point on a share nine times in ten, but another choice of orbitals often changes a share by 10 to 60% of itself, and typically moves a centre by 0.1 eV, or by 0.3 for an early metal's d and 0.7 for a metal's p."}, "notes": ["Our DFT code projects the states on free atoms' orbitals, made orthogonal by Löwdin's method, and our own script averages over energy, so counts and shares are approximate.", "A shell's centre is the mean energy of the middle 80% of its filled states, over all its element's atoms, and its marks are the means around their 10% and 90% points. Its count includes its share of the bonds, so a formally empty shell has one too.", "What a shell has below the lowest energy that is counted, as in the 2s bands of N, O and F, is left out, so its count can be short.", "Energies are from the valence-band top, and states are counted down to −12 eV. A shell may have gaps between its marks, so its centre is a mean and needn't be a level. Weight in a distant band can pull a mark far out, and the centre too.", "The shares of the highest filled and the lowest empty state are means over any states that are degenerate with them. Those within 0.3 eV can differ, since a flatter band nearby can outweigh that state.", "The remaining notes are on the crystal's structure and ground state.", "The gap in r²SCAN is typically 20 to 30% too narrow, by our tests."], "caution": "Some of these results are doubtful; see the notes after them.", "values": {"filled_shells": {"S 3p": {"electrons_per_atom": 1.2, "centre_eV": -5.9, "lower_mark_eV": -6.4, "upper_mark_eV": -4.1}, "O 2p": {"electrons_per_atom": 5.0, "centre_eV": -2.58, "lower_mark_eV": -6.4, "upper_mark_eV": -0.2}}, "shares_within_0.3_eV_of_the_valence_band_top_percent": {"O 2p": 99, "the rest": 1}, "shares_within_0.3_eV_of_the_conduction_band_bottom_percent": {"O 2p": 3, "the rest": 97}, "shares_of_the_highest_filled_state_percent": {"O 2p": 99, "the rest": 1}, "shares_of_the_lowest_empty_state_percent": {"O 2p": 2, "the rest": 98}}, "structure": {"cell": {"a": 9.725, "b": 9.165, "c": 8.131, "beta": 113.27}, "sites": [["Na", "4e", 0.1128, 0.1354, 0.683], ["Na", "4e", 0.3129, 0.5149, 0.9652], ["Na", "4e", 0.4455, 0.6517, 0.5911], ["Mg", "2a", 0, 0, 0], ["S", "4e", 0.1411, 0.6945, 0.2225], ["S", "4e", 0.339, 0.1481, 0.1532], ["O", "4e", 0.0295, 0.685, 0.6554], ["O", "4e", 0.0988, 0.603, 0.3449], ["O", "4e", 0.135, 0.6035, 0.0697], ["O", "4e", 0.1985, 0.0953, 0.1682], ["O", "4e", 0.2918, 0.7429, 0.8159], ["O", "4e", 0.3328, 0.1911, 0.6396], ["O", "4e", 0.355, 0.0839, 0.9964], ["O", "4e", 0.4648, 0.1033, 0.3202]], "relaxed_in": "r²SCAN", "starting_structure": "a measured one from the Crystallography Open Database"}, "ground_state": {"method": "r²SCAN", "program": "our DFT code", "energy_above_hull_meV_per_atom": 0, "magnetic_order": "none"}, "notes_on_the_results": {"notes": ["The rest of the states lies in shells that aren't named, such as most elements' outer s, or in no orbital, as between the atoms. At the conduction-band bottom it is so large that the named shells are a poor description. Most metals' empty p shells aren't projected on, so their neighbours' counts and shares take in part of that weight."]}, "run_times": {"this_property": ["Our DFT code, r²SCAN single point with density of states (54 atoms, 36 k-points, 336-point k-mesh for the density of states): 2.3 min on 16 vCPUs (AMD EPYC)."]}}